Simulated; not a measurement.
{"series": "B in place of Ga at the dislocations of GaP", "what_changes": "the dislocation", "about": "These values are gathered from the members' own records, and the series may have further members that aren't given here. A pair of members is compared in the methods that have both. The methods disagree on it if two put it in opposite orders, each by more than any stated margin, and it's otherwise too close to tell if one is within that margin. Signs are counted likewise. A percentage is null where the mean size is within the margin. Agreement between methods doesn't show that they're right.", "quantities": [{"quantity": "the binding energy at the best place found, with the Fermi level at mid-gap unless a note says otherwise, in eV (positive for attraction)", "methods_and_checks": ["Plane-wave PAW DFT, on periodic arrays of dislocations 1 to 4 nm apart. r²SCAN relaxed the structures, and the other methods are single points. This kind of calculation missed its small check against measurements. In Si, r²SCAN binds neutral O 44% and neutral B 90% more strongly than measured, and neutral Au 53% more weakly, though measurements average over sites. A weaker check of sites, mostly against images of nitride alloys, passed with 9 of 10: in eight cases in GaN, AlN and diamond (four from one experiment) r²SCAN puts the solute on the observed side of the core, as its size alone would, and in GaN it picks the dislocation that gathers more Al, but not the one that gathers more Mg. Binding energies in other hosts, and the charge levels, are unchecked."], "members": [{"member": "90° Shockley partial (Ga core; double period)", "r²SCAN": 0.52, "HSE06": 0.54, "dielectric-dependent r²SCAN hybrid": 0.54}, {"member": "90° Shockley partial (P core; double period)", "note": "In r²SCAN the clean cell would itself take up charge at that Fermi level, so the neutral line isn't the true reference there.", "r²SCAN": 0.48, "HSE06": 0.49, "dielectric-dependent r²SCAN hybrid": 0.49}, {"member": "30° Shockley partial (Ga core)", "r²SCAN": 0.42, "HSE06": 0.43, "dielectric-dependent r²SCAN hybrid": 0.43}, {"member": "30° Shockley partial (P core)", "r²SCAN": 0.37, "HSE06": 0.38, "dielectric-dependent r²SCAN hybrid": 0.38}, {"member": "perfect 60° dislocation (Ga core)", "r²SCAN": 0.86, "HSE06": 0.89, "dielectric-dependent r²SCAN hybrid": 0.89}, {"member": "perfect 60° dislocation (P core)", "r²SCAN": 0.74, "HSE06": 0.76, "dielectric-dependent r²SCAN hybrid": 0.77}, {"member": "Lomer edge dislocation (Ga core)", "note": "Its record lists doubts.", "r²SCAN": 1.26, "HSE06": 1.29, "dielectric-dependent r²SCAN hybrid": 1.29}, {"member": "Lomer edge dislocation (P core)", "note": "Its record lists doubts.", "r²SCAN": 1.15, "HSE06": 1.2, "dielectric-dependent r²SCAN hybrid": 1.19}, {"member": "perfect screw dislocation (glide set)", "r²SCAN": 0.13, "HSE06": 0.12, "dielectric-dependent r²SCAN hybrid": 0.13}], "agreement": {"margin": 0.03, "all methods": {"on_each_member's_sign": {"agree": 9, "disagree": 0}, "on_each_pair's_order": {"agree": 36, "disagree": 0}}, "HSE06 against r²SCAN": {"on_each_member's_sign": {"agree": 9, "disagree": 0}, "on_each_pair's_order": {"agree": 36, "disagree": 0}, "mean_difference": 0.0189, "mean_absolute_difference_as_percent_of_the_mean_size": 3.2, "mean_absolute_difference_in_changes_between_members_as_percent_of_their_mean_size": 4.4}, "dielectric-dependent r²SCAN hybrid against r²SCAN": {"on_each_member's_sign": {"agree": 9, "disagree": 0}, "on_each_pair's_order": {"agree": 36, "disagree": 0}, "mean_difference": 0.02, "mean_absolute_difference_as_percent_of_the_mean_size": 3.0, "mean_absolute_difference_in_changes_between_members_as_percent_of_their_mean_size": 3.5}}}]}